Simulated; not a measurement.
{"material": "amorphous SrTiO₃", "defect": "Ge in place of Ti", "method": "These results are calculated by density functional theory, in the hybrid HSE06 unless a key names another functional. The film is modelled by 6 periodic cells, with no surface, which were chosen from 8 for a low energy and a wide gap. First the learned potential PET-MAD-S 1.6 quenched them from the melt at about 60 K/ps, with springs to keep hot anions from pairing. r²SCAN then aged each by keeping whichever of over 100 local disturbances lowered it, and r²SCAN+rVV10 relaxed it to zero stress. Plain r²SCAN then relaxed its atoms once more. Each site is a random Ti atom of a cell. The film only relaxes about the defect, and isn't melted or annealed with it, so an impurity that was there during growth may be bonded otherwise. Our plane-wave PAW DFT code relaxed each charge at fixed volume and spin, first in r²SCAN (500 eV) from distorted starts and from the neighbouring charges' structures, and then in HSE06 (450 eV) from the best of those, at Γ. Spin–orbit coupling and zero-point motion are left out. Charged cells have Kumagai and Oba's correction, and vertical levels that of Gake et al., both in our own code, with the film's dielectric constants from perturbation theory in r²SCAN, at Γ in one to three of its cells.", "known_error": "In our tests, mostly on vacancies, H and main-group guests in oxides and nitrides, a site's thermodynamic level in HSE06 moved by 0.05 eV in VASP at the same structures (root mean square), by 0.2 in a cell four times as large, and by 0.2 with 60% more starts, which moved a mean of six sites by 0.1. Most hardly moved, and a few by 1 eV or more. Those starts moved HSE06's vertical levels by 0.4 eV, and formation energies in both HSE06 and r²SCAN by 0.2, apart from two sites in Si₃N₄. Where we compared them, HSE06's gaps of such cells lay from about 1.5 eV under measured ones (SiO₂ and AlN) to about 1 over (Nb₂O₅), so whether a level near an edge is in a real film's gap isn't settled.", "check_against_measurements": "In HSE06, eleven vertical levels in amorphous oxides were 0.9 eV from measured absorption, photoemission and detrapping energies (root mean square), which misses our bar of 0.6, though an absorption also has the attraction that these leave out. The error in a change was 1.2 eV, against 2.1 for predicting none. HSE06's thermodynamic levels in two silicate glasses failed against redox potentials in melts: under 80% of pairs were in order, and changes were worse than predicting none. A melt compensates each charge and these cells don't, and the errors follow the defect's charge, by about 1 eV for each unit.", "definitions": "A level is the Fermi level at which two relaxed charges are equal in energy, whatever barrier lies between them. A vertical level keeps the atoms of its first charge, and has no attraction between electron and hole. Each method's edges are its own highest filled and lowest empty levels of the same cell with nothing added. They can be tail states, and they and the film's own traps can lie on the miscoordinated atoms that a fast quench leaves. U is the level at which a charge gains an electron less that at which it loses one. It is given only at sites where every carrier is on or beside the defect, and the spin on the Ge changes in both steps with no bond between anions made or broken, so its mean needn't be the difference of the mean levels. A carrier counts as spread if under about half of it lies in a sphere of 15 atoms' volume. So small a cell can't hold a shallow, hydrogen-like state. A state with no unpaired electron is spin-restricted. Each method has its own state of each charge, which is the lowest that it found, except that one with a spread carrier has to be 0.7 eV lower to count, and one with a carrier trapped elsewhere 0.5 eV. Charges that weren't tried can be lower, as the film itself can trap further carriers. A bond is any contact within 0.45 Å of the covalent radii's sum that no third atom bridges at over 80°. Formation energies have the Fermi level at the method's own valence edge, and exchange atoms with Ge and ω-Ti. They leave out what the glass itself gained, where undoing the defect shows a gain. If the Ge held all the change, its formal valence would be the charge plus 4.", "charges_tried": ["+1", "0", "−1", "−2"], "sites": 6, "levels": [{"charges": "+1/0", "above_valence_edge_in_hse06_ev": {"mean": 0.9, "standard_deviation": 0.15, "sites": 6}, "below_conduction_edge_in_hse06_ev": {"mean": 3.9, "standard_deviation": 0.28, "sites": 6}, "above_valence_edge_by_site_in_hse06_ev": [0.97, 0.67, 0.97, 1.11, 0.81, 0.9], "above_valence_edge_where_all_carriers_are_on_or_beside_the_defect_in_hse06_ev": {"mean": 0.85, "standard_deviation": 0.15, "sites": 3}, "above_valence_edge_in_r2scan_ev": {"mean": 0.21, "standard_deviation": 0.17, "sites": 6}, "notes_on_hse06": ["At 3 of the 6 sites the spin changes on the atoms beside the Ge, and hardly on the Ge itself.", "At 3 of the 6 sites a carrier lies mainly on the film's atoms beyond the defect's first neighbours at charge +1, in a trap that the film has anyway or that the defect made."]}, {"charges": "0/−1", "above_valence_edge_in_hse06_ev": {"mean": 4.18, "standard_deviation": 0.25, "sites": 6}, "below_conduction_edge_in_hse06_ev": {"mean": 0.62, "standard_deviation": 0.16, "sites": 6}, "above_valence_edge_by_site_in_hse06_ev": [4.12, 4.66, 4.09, 4.01, 4.25, 3.98], "above_valence_edge_where_all_carriers_are_on_or_beside_the_defect_in_hse06_ev": {"mean": 4.37, "standard_deviation": 0.41, "sites": 2}, "above_valence_edge_in_r2scan_ev": {"mean": 3.45, "standard_deviation": 0.2, "sites": 6}, "notes_on_hse06": ["At 4 of the 6 sites a carrier lies mainly on the film's atoms beyond the defect's first neighbours at charge −1, in a trap that the film has anyway or that the defect made.", "At 1 of the 6 sites the spin changes on the atoms beside the Ge, and hardly on the Ge itself."]}, {"charges": "−1/−2", "above_valence_edge_in_hse06_ev": {"mean": 3.81, "standard_deviation": 0.35, "sites": 6}, "below_conduction_edge_in_hse06_ev": {"mean": 0.99, "standard_deviation": 0.41, "sites": 6}, "above_valence_edge_by_site_in_hse06_ev": [4.2, 3.52, 3.43, 4.2, 3.57, 3.95], "above_valence_edge_where_all_carriers_are_on_or_beside_the_defect_in_hse06_ev": {"mean": 3.48, "standard_deviation": 0.06, "sites": 2}, "above_valence_edge_in_r2scan_ev": {"mean": 2.88, "standard_deviation": 0.34, "sites": 6}, "notes_on_hse06": ["At 4 of the 6 sites a carrier lies mainly on the film's atoms beyond the defect's first neighbours at charge −1, in a trap that the film has anyway or that the defect made.", "At 1 of the 6 sites the spin changes on the atoms beside the Ge, and hardly on the Ge itself."]}, {"charges": "0/−2", "above_valence_edge_in_hse06_ev": {"mean": 4.0, "standard_deviation": 0.15, "sites": 6}, "below_conduction_edge_in_hse06_ev": {"mean": 0.81, "standard_deviation": 0.17, "sites": 6}, "above_valence_edge_by_site_in_hse06_ev": [4.16, 4.09, 3.76, 4.1, 3.91, 3.96], "above_valence_edge_in_r2scan_ev": {"mean": 3.17, "standard_deviation": 0.17, "sites": 6}}], "vertical_levels": [{"from_charge": "+1", "to_charge": "0", "above_valence_edge_in_hse06_ev": {"mean": 2.67, "standard_deviation": 0.16, "sites": 3}, "below_conduction_edge_in_hse06_ev": {"mean": 2.15, "standard_deviation": 0.33, "sites": 3}, "above_valence_edge_by_site_in_hse06_ev": [2.62, 2.54, null, null, null, 2.84], "notes_on_hse06": ["At 3 of the 6 sites there is no value, as a carrier lay away from the defect, the orbital nearest the gap wasn't the defect's, the changed state wasn't found on it, or a calculation failed. The mean leaves such sites out."]}, {"from_charge": "−1", "to_charge": "0", "above_valence_edge_in_hse06_ev": {"mean": 2.84, "standard_deviation": 0.06, "sites": 2}, "below_conduction_edge_in_hse06_ev": {"mean": 1.98, "standard_deviation": 0.32, "sites": 2}, "above_valence_edge_by_site_in_hse06_ev": [null, 2.8, 2.88, null, null, null], "notes_on_hse06": ["At 4 of the 6 sites there is no value, as a carrier lay away from the defect, the orbital nearest the gap wasn't the defect's, the changed state wasn't found on it, or a calculation failed. The mean leaves such sites out."]}, {"from_charge": "−1", "to_charge": "−2", "above_valence_edge_in_hse06_ev": {"mean": 5.29, "sites": 1}, "below_conduction_edge_in_hse06_ev": {"mean": -0.29, "sites": 1}, "above_valence_edge_by_site_in_hse06_ev": [null, 5.29, null, null, null, null], "notes_on_hse06": ["At 5 of the 6 sites there is no value, as a carrier lay away from the defect, the orbital nearest the gap wasn't the defect's, the changed state wasn't found on it, or a calculation failed. The mean leaves such sites out.", "At 1 of the 6 sites it lies within the conduction band."]}, {"from_charge": "−2", "to_charge": "−1", "above_valence_edge_in_hse06_ev": {"mean": 1.48, "standard_deviation": 0.19, "sites": 6}, "below_conduction_edge_in_hse06_ev": {"mean": 3.33, "standard_deviation": 0.24, "sites": 6}, "above_valence_edge_by_site_in_hse06_ev": [1.38, 1.58, 1.38, 1.8, 1.28, 1.45]}], "u_by_charge_in_hse06_ev": {"−1": {"mean": -1.14, "sites": 1}}, "states_in_hse06": [{"charge": "+1", "sites_by_where_its_carriers_lie": {"on or beside the defect": 3, "some trapped elsewhere in the film": 3}, "sites_where_it_is_the_lowest_of_the_charges_tried_somewhere_in_the_gap": 6, "sites_by_unpaired_electrons": {"1": 6}, "sites_by_element_with_most_spin": {"O": 6}, "the_guests_spin_and_bonds_are_of": "the 3 of these sites with no carrier elsewhere", "spin_on_the_added_Ge_where_the_state_has_unpaired_electrons": {"mean": -0.01, "standard_deviation": 0.01, "sites": 3}, "bonds_of_the_added_Ge": {"O": {"mean_number": 4.7, "mean_length_angstrom": 1.81}}, "formation_energy_in_r2scan_ev": {"mean": 4.34, "standard_deviation": 0.28, "sites": 6}}, {"charge": "0", "sites_where_it_is_the_lowest_of_the_charges_tried_somewhere_in_the_gap": 6, "sites_by_unpaired_electrons": {"0": 6}, "bonds_of_the_added_Ge": {"O": {"mean_number": 4.3, "mean_length_angstrom": 1.8}}, "formation_energy_in_r2scan_ev": {"mean": 4.55, "standard_deviation": 0.23, "sites": 6}}, {"charge": "−1", "sites_by_where_its_carriers_lie": {"some trapped elsewhere in the film": 4, "on or beside the defect": 2}, "sites_where_it_is_the_lowest_of_the_charges_tried_somewhere_in_the_gap": 2, "sites_by_unpaired_electrons": {"1": 6}, "sites_by_element_with_most_spin": {"Ti": 5, "Ge": 1}, "the_guests_spin_and_bonds_are_of": "the 2 of these sites with no carrier elsewhere", "spin_on_the_added_Ge_where_the_state_has_unpaired_electrons": {"mean": 0.19, "standard_deviation": 0.26, "sites": 2}, "bonds_of_the_added_Ge": {"O": {"mean_number": 4.5, "mean_length_angstrom": 1.86}}, "formation_energy_in_r2scan_ev": {"mean": 8.0, "standard_deviation": 0.21, "sites": 6}}, {"charge": "−2", "sites_by_where_its_carriers_lie": {"on or beside the defect": 6}, "sites_where_it_is_the_lowest_of_the_charges_tried_somewhere_in_the_gap": 6, "sites_by_unpaired_electrons": {"0": 6}, "bonds_of_the_added_Ge": {"O": {"mean_number": 3.0, "mean_length_angstrom": 1.88}, "Sr": {"mean_number": 0.8, "mean_length_angstrom": 3.18}, "Ti": {"mean_number": 0.3, "mean_length_angstrom": 3.15}}, "formation_energy_in_r2scan_ev": {"mean": 10.88, "standard_deviation": 0.42, "sites": 6}}], "film": {"cells": 6, "atoms_in_a_cell": {"O": 63, "Sr": 21, "Ti": 21}, "atoms_of_all_its_cells_by_number_of_bonds_in_r2scan": {"O": {"2": 2, "3": 56, "4": 251, "5": 65, "6": 4}, "Sr": {"4": 1, "5": 1, "6": 40, "7": 49, "8": 28, "9": 6, "11": 1}, "Ti": {"4": 16, "5": 76, "6": 34}}, "density_in_r2scan_rvv10_g_per_cm3": 4.22, "static_dielectric_constant_in_r2scan": 15.33, "electronic_dielectric_constant_in_r2scan": 3.77, "gap_in_hse06_ev": 4.81, "gap_in_r2scan_ev": 3.46, "cells_found_to_trap_one_hole_stably_with_nothing_added_in_hse06": "6 of 6", "level_of_that_hole_above_valence_edge_in_hse06_ev": {"mean": 0.97, "standard_deviation": 0.1, "sites": 6}, "cells_found_to_trap_one_electron_stably_with_nothing_added_in_hse06": "6 of 6", "level_of_that_electron_above_valence_edge_in_hse06_ev": {"mean": 4.03, "standard_deviation": 0.15, "sites": 6}}, "run_times": ["a batch of r²SCAN relaxations in our DFT code, 105 runs (105 atoms): 13 to 1,080 s each on 16 vCPUs (AMD EPYC).", "a batch of HSE06 relaxations in our DFT code, 39 runs (105 atoms): 43 to 1,298 s each on 16 vCPUs (AMD EPYC).", "a batch of HSE06 single points in our DFT code, 6 runs (105 atoms): 71 to 233 s each on 16 vCPUs (AMD EPYC)."]}